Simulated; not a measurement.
{"formula": "W4Mo3", "space_group": "I4/mmm", "property": "plasma frequency and Fermi velocity", "method": {"name": "r²SCAN", "program": "The DFT code and BoltzTraP2 26.3.1", "known_error": "In our tests on 28 metals, its plasma frequencies missed the measured ones by 13% in the median and were mostly too high, most of all in the magnets Fe and FeSn, at 1.7 and 2.6 times the measured."}, "notes": ["BoltzTraP2 interpolated the bands from 3139 irreducible k-points. The sums over the Fermi surface are at 300 K, without spin–orbit coupling. The plasma frequency is Drude's, unscreened. All electrons are taken to have one mean free path λ, which isn't calculated. Correlations that make electrons heavier are left out."], "values": {"plasma_frequency_eV": 7.26, "rms_fermi_velocity_1e5_m_per_s": 8.57, "resistivity_times_mean_free_path_1e-16_ohm_m2": 8.7, "lowest_plasma_frequency_eV": 7.19, "highest_plasma_frequency_eV": 7.38, "resistivity_times_mean_free_path_along_best_axis_1e-16_ohm_m2": 8.25, "resistivity_times_mean_free_path_along_worst_axis_1e-16_ohm_m2": 8.93}, "structure": {"cell": {"a": 3.161, "c": 22.149}, "sites": [["W", "4e", 0, 0, 0.1431], ["W", "4e", 0, 0, 0.4286], ["Mo", "2a", 0, 0, 0], ["Mo", "4e", 0, 0, 0.2856]], "relaxed_in": "r²SCAN", "starting_structure": "a calculated one from the Alexandria database"}, "ground_state": {"method": "r²SCAN", "program": "dft", "energy_above_hull_meV_per_atom": 6, "magnetic_order": "none"}, "notes_on_the_results": {"notes": ["The plasma frequency is 7.19 eV in the ab plane and 7.38 along c, with a root mean square of 7.26. On their own k-mesh, these sums have 0.43 states per eV and atom at the Fermi level.", "The resistivity times λ is 8.93 × 10⁻¹⁶ Ω m² in the ab plane and 8.25 along c, with a harmonic mean of 8.70."]}, "run_times": {"this_property": ["r²SCAN single point with band energies, 2 runs (7 atoms, 400 k-points): 14 s (bands at 72 k-points) and 15 s (bands at 198 k-points) on 4 vCPUs (AMD EPYC).", "r²SCAN single point with band energies, 9 runs (7 atoms, 400 k-points): from 7 s (bands at 320 k-points) to 18 s (bands at 1,047 k-points) on 16 vCPUs (AMD EPYC), summing to 1.8 min.", "BoltzTraP2, band interpolation and Boltzmann transport, 5 runs (7 atoms, 8 bands): from 9 s (72 irreducible k-points) to 72 s (3,139 irreducible k-points) on 4 vCPUs (AMD EPYC), summing to 2.1 min.", "Together these used 39 vCPU-minutes."]}}